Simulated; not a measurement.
{"formula": "VZn13", "space_group": "C2/m", "property": "relaxed structure and formation energy", "method": {"name": "r²SCAN", "program": "dft", "known_error": "On magnetic metals in our tests, it missed measured formation enthalpies by 0.08 eV per atom and volumes by 2% on average. Its competing phases and elements may have used any of our builds. Put on one zero, their energies agreed within 0.13 meV per atom in nine of ten, but about one magnetic run in fifty ended in another state."}, "notes": ["A learned potential took the relaxation's first steps, and DFT finished it. No distortion of lower symmetry was looked for, except any that an order of spins or orbitals brings, so the crystal may be unstable against one.", "The hull is built from a list of measured and predicted phases of these elements, in the same method. Most of those were relaxed by a learned potential and then loosely by DFT, which in a few left the potential's cell as it was.", "In our tests the cohesive energies of 22 transition metals missed by 0.4 eV per atom on average, and a compound carries its elements' errors in proportion.", "The states at the Fermi level are averaged over about 0.1 eV.", "A label such as Zn1 counts that element's sites, in the structure's order.", "The formation energy is relative to bcc V and hcp Zn.", "Our list of phases has no other structure of this formula, so none was compared."], "caution": "Some of these results are doubtful; see the notes after them.", "structure": {"cell": {"a": 10.489, "b": 7.715, "c": 5.197, "beta": 100.79}, "sites": [["V", "2a", 0, 0, 0], ["Zn", "2c", 0, 0, 0.5], ["Zn", "4i", 0.232, 0, 0.8818], ["Zn", "4i", 0.3809, 0, 0.5417], ["Zn", "8j", 0.0754, 0.287, 0.8072], ["Zn", "8j", 0.1739, 0.1872, 0.3026]], "relaxed_in": "r²SCAN", "before_relaxation": {"source": "a calculated one from the Open Quantum Materials Database", "space_group": "C2/m", "cell": {"a": 10.762, "b": 7.59, "c": 5.174, "beta": 100.57}, "sites": [["V", "2a", 0, 0, 0], ["Zn", "2c", 0, 0, 0.5], ["Zn", "4i", 0.2225, 0, 0.8651], ["Zn", "4i", 0.3852, 0, 0.5594], ["Zn", "8j", 0.0762, 0.2982, 0.8207], ["Zn", "8j", 0.1746, 0.1804, 0.3074]]}}, "values": {"formation_energy_eV_per_atom": -0.007, "energy_above_hull_meV_per_atom": 23, "cohesive_energy_eV_per_atom": 1.71, "band_gap_eV": 0.0, "states_at_fermi_level_per_eV_per_atom": 0.26, "unenhanced_sommerfeld_coefficient_mJ_per_K2_per_mol_of_atoms": 0.62, "density_g_per_cm3": 7.24, "volume_Å3_per_atom": 14.75, "magnetic_order": "antiferromagnetic", "kind_of_order_is_decided_in_this_method": true, "net_moment_μB_per_formula_unit": 0.0, "dimensions_of_bonding": 3, "is_polar": false, "nearest_neighbours_Å": {"Zn–Zn": 2.54, "V–Zn": 2.6}, "neighbours": {"V": "12 Zn (2 at 2.60, 8 at 2.61 and 2 at 2.62 Å) [icosahedron]", "Zn1": "2 V at 2.60 Å and 10 Zn (4 at 2.68, 4 at 2.76 and 2 at 2.84 Å) [icosahedron]", "Zn2": "10 Zn at 2.57 to 2.86 Å and 1 V at 2.62 Å", "Zn3": "10 Zn at 2.55 to 2.78 Å", "Zn4": "12 Zn at 2.55 to 3.29 Å and 1 V at 2.61 Å", "Zn5": "11 Zn at 2.54 to 3.09 Å and 1 V at 2.61 Å"}, "lowest_mixture_of_other_formulas": [{"formula": "Zn", "share_of_atoms": 0.714}, {"formula": "VZn3", "space_group": "Pm-3m", "share_of_atoms": 0.286, "formation_energy_eV_per_atom": -0.106, "structure_is_from": "the Materials Project"}], "energy_above_that_mixture_meV_per_atom": 23}, "notes_on_the_results": {"notes": ["Only some starts reach its moments, and DFT often gives such a metal moments that the real one lacks, so this one's may not be real."]}, "run_times": {"relaxation_and_ground_state": ["The learned potential PET-OMat, first guess at the structure, which DFT may not use (14 atoms): 9 s on 4 vCPUs (AMD EPYC).", "r²SCAN single point, 2 runs (14 atoms, spin-polarised): 18 s (50 k-points) and 24 s (54 k-points) on 4 vCPUs (AMD EPYC).", "r²SCAN single point, 13 runs: from 7 s (14 atoms, 252 k-points, light settings) to 60 s (28 atoms, 240 k-points, spin-polarised) on 16 vCPUs (AMD EPYC), summing to 4.7 min.", "r²SCAN relaxation, 5 runs (spin-polarised): from 42 s (14 atoms, 192 k-points, 6 steps) to 65 s (28 atoms, 108 k-points, 5 steps) on 16 vCPUs (AMD EPYC), summing to 4.5 min.", "r²SCAN single point with band energies (28 atoms, 240 k-points, bands at 161 k-points, spin-polarised): 1.9 min on 16 vCPUs (AMD EPYC).", "Together these used 3.0 vCPU-hours."]}}